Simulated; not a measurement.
{"formula": "CeNi3", "space_group": "P6_3/mmc", "property": "magnetocrystalline anisotropy and orbital moments", "method": {"name": "r²SCAN with spin–orbit coupling, by second variation with a local stand-in for r²SCAN's exchange–correlation kernel in the spins' response", "program": "dft", "known_error": "Our tests hardly cover such a crystal, and so don't give its error."}, "notes": ["None of the figures below is given as a value, since its Ce has a 4f moment, which semilocal functionals spread into a band, so that in our tests on CeRh₃B₂ and CePd₂Al₃, of three such metals, PBE's easy direction was wrong.", "The finest k-mesh has 1,536 points, with 186 empty bands and a smearing of 0.1 eV.", "An element's sites are numbered as they come in the structure.", "The remaining notes are on the crystal's structure and ground state.", "r²SCAN leaves the 4f electron of trivalent Ce at the Fermi level, which can make an insulator a metal. A partly filled 4f shell has several states in r²SCAN, and a calculation can end in one that is up to 0.1 eV per atom above the lowest."], "caution": "The crystal's structure or ground state is in some doubt; see the notes after the results.", "structure": {"cell": {"a": 4.888, "c": 16.415}, "sites": [["Ce", "2c", "1/3", "2/3", 0.25], ["Ce", "4f", "1/3", "2/3", 0.0419], ["Ni", "2a", 0, 0, 0], ["Ni", "2b", 0, 0, 0.25], ["Ni", "2d", "1/3", "2/3", 0.75], ["Ni", "12k", 0.166, 0.332, 0.6272]], "relaxed_in": "r²SCAN", "starting_structure": "a measured one from the Crystallography Open Database"}, "values": {"anisotropy_constant_MJ_per_m3": null}, "ground_state": {"method": "r²SCAN", "program": "dft", "energy_above_hull_meV_per_atom": 0, "magnetic_order": "ferromagnetic", "kind_of_order_is_decided_in_this_method": false}, "notes_on_the_results": {"notes": ["Spin–orbit coupling is added to the collinear state by second variation. In r²SCAN the spin moments within atomic spheres are Ce1 0.27, Ce2 0.20, Ni1 −0.05, Ni2 −0.08, Ni3 −0.09, Ni4 −0.08 μB.", "The spins come out lying in the plane at right angles to c. Along c they cost 0.049 meV per magnetic atom more, so K = −0.138 MJ/m³, to within about 0.014 from the k-points and their smearing.", "Orbital moments within atomic spheres, in second variation, with the spins along c and then along a, and positive where parallel to the atom's spin: Ce1 −0.101 and −0.116; Ce2 −0.084 and −0.083; Ni1 0.006 and 0.003; Ni2 0.008 and 0.011; Ni3 0.007 and 0.010; Ni4 0.007 and 0.008 μB.", "The remaining notes are on the crystal's structure and ground state.", "The magnetic order is undecided, since the lowest states are too close to rank with confidence. DFT often gives a metal weak moments that the real one lacks, so this one's may not be real."]}, "run_times": {"this_property": ["r²SCAN single point with force-theorem magnetic anisotropy, 2 runs (24 atoms, 192 k-points, spin-polarised): 83 s and 3.9 min (1,536-point k-mesh for the non-self-consistent bands) on 16 vCPUs (AMD EPYC).", "pymatgen, Ewald sums of magnetic dipoles: 1 s on 4 vCPUs (Intel Xeon).", "Together these used 84 vCPU-minutes."]}}